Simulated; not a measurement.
{"formula": "Sr2NbMoO6", "space_group": "P2_1/c", "property": "relaxed structure and formation energy", "method": {"name": "r²SCAN+U (U = 2.7 eV on Mo)", "program": "dft", "known_error": "On oxides and halides with a U in our tests, it missed measured formation enthalpies by 0.03 eV per atom and volumes by 1% on average. Its competing phases and elements may have used one too. Put on one zero, their energies agreed within 0.13 meV per atom in nine of ten, but about one magnetic run in fifty ended in another state."}, "notes": ["The hull is built from a list of measured and predicted phases of these elements, in the same method. Most of those were relaxed by a learned potential and then loosely by DFT, which in a few left the potential's cell as it was.", "The energies of the metals with a U, and of O₂, F₂ and Cl₂, each have a shift that is fitted to measured formation enthalpies.", "A label such as O1 counts that element's sites, in the structure's order.", "The formation energy is relative to fcc Sr (ferromagnetic in r²SCAN, unlike the real metal; the moments lower that metal by about 8 meV per Sr atom), bcc Nb, Mo's fitted energy and O₂'s fitted energy.", "The gap in r²SCAN+U may be too narrow, but a U on Mo or W can also open a gap in a crystal that is really a metal.", "r²SCAN+U can choose the wrong magnetic order, or give one to a crystal that really has none."], "caution": "Some of these results are doubtful; see the notes after them.", "structure": {"cell": {"a": 5.701, "b": 5.706, "c": 9.868, "beta": 125.21}, "sites": [["Sr", "4e", 0.2468, 0.0238, 0.7503], ["Nb", "2a", 0, 0, 0], ["Mo", "2d", 0.5, 0, 0.5], ["O", "4e", 0.1796, 0.2255, 0.469], ["O", "4e", 0.244, 0.7117, 0.4704], ["O", "4e", 0.3009, 0.0109, 0.2428]], "relaxed_in": "r²SCAN+U (U = 2.7 eV on Mo)", "before_relaxation": {"source": "a calculated one from the Alexandria database", "space_group": "P2_1/c", "cell": {"a": 5.769, "b": 5.806, "c": 9.996, "beta": 125.16}, "sites": [["Sr", "4e", 0.2447, 0.0302, 0.7505], ["Nb", "2a", 0, 0, 0], ["Mo", "2d", 0.5, 0, 0.5], ["O", "4e", 0.1705, 0.2241, 0.4627], ["O", "4e", 0.2411, 0.709, 0.4655], ["O", "4e", 0.3102, 0.016, 0.2419]]}}, "values": {"formation_energy_eV_per_atom": -3.028, "energy_above_hull_meV_per_atom": 0, "band_gap_eV": 1.62, "gap_is_direct": false, "least_direct_gap_eV": 2.05, "density_g_per_cm3": 5.83, "volume_Å3_per_atom": 13.11, "magnetic_order": "antiferromagnetic", "kind_of_order_is_decided_in_this_method": true, "net_moment_μB_per_formula_unit": 0.0, "dimensions_of_bonding": 3, "is_polar": false, "nearest_neighbours_Å": {"Nb–O": 1.99, "Mo–O": 2.1, "Sr–O": 2.55}, "neighbours": {"Sr": "10 O at 2.55 to 3.17 Å [2 more O at 3.28 to 3.29 Å]", "Nb": "6 O at 1.99 Å [NbO₆ octahedron]", "Mo": "6 O (4 at 2.10 and 2 at 2.11 Å) [MoO₆ octahedron]", "O1": "1 Nb at 1.99 Å, 1 Mo at 2.11 Å (Nb–O–Mo 160°) and 3 Sr (1 at 2.56, 1 at 2.79 and 1 at 2.82 Å)", "O2": "1 Nb at 1.99 Å, 1 Mo at 2.10 Å (Nb–O–Mo 161°) and 3 Sr (1 at 2.56, 1 at 2.80 and 1 at 2.82 Å)", "O3": "1 Nb at 1.99 Å, 1 Mo at 2.10 Å (Nb–O–Mo 161°) and 4 Sr (2 at 2.55 to 2.68 and 2 at 3.07 to 3.17 Å)"}, "shortest_distances_of_other_pairs_Å": {"Sr–Mo": 3.38, "Sr–Nb": 3.38}, "lowest_mixture_of_other_formulas": [{"formula": "Sr5Nb4O15", "space_group": "P-3c1", "share_of_atoms": 0.6, "formation_energy_eV_per_atom": -3.308, "structure_is_from": "the Materials Project"}, {"formula": "SrMoO3", "space_group": "P-1", "share_of_atoms": 0.375, "formation_energy_eV_per_atom": -2.637, "structure_is_from": "the Materials Project"}, {"formula": "Mo", "share_of_atoms": 0.025}], "energy_above_that_mixture_meV_per_atom": -55}, "notes_on_the_results": {"notes": ["DFT reaches this structure both by itself and after a learned potential has taken the relaxation's first steps. No distortion of lower symmetry was looked for, except any that an order of spins or orbitals brings, so the crystal may be unstable against one.", "Through its 10 O, Sr shares faces with 2 Sr, 2 Nb and 2 Mo, edges with 4 Sr, 2 Nb and 2 Mo, and corners with 8 Sr. Through its 6 O, Nb shares faces with 4 Sr, edges with 4 Sr, and corners with 6 Mo. Through its 6 O, Mo shares faces with 4 Sr, edges with 4 Sr, and corners with 6 Nb.", "Another structure of this formula, one from our own calculations in space group I4/m, lies 3 meV per atom above the crystal, which counts as a tie, and has nearly the same volume.", "The lowest calculated mixture of competing phases rests on the fitted energy of Mo, with which that metal's compounds are usually off by 0.1 eV for each of its atoms, and seldom by over 0.3. Alloys and other metal-rich compounds of Mo are left out in r²SCAN+U, and one of them might lower the mixture.", "Occupations of the d shells' natural orbitals, out of 1 for each spin, with U = 2.7 eV on Mo: Mo, majority 0.97, 0.96 × 2, 0.30 × 2 and minority 0.26 × 2, 0.13 × 2, 0.12.", "The band gap is indirect, from the zone-boundary point k = (0.5, 0.5, 0) to Γ. The least direct gap lies at the zone-boundary point k = (0, 0, 0.5). Here k is in the reciprocal axes of the conventional cell."]}, "run_times": {"relaxation_and_ground_state": ["The learned potential PET-MAD, first guess at the structure, which DFT may not use (20 atoms): 16 s on 4 vCPUs (AMD EPYC).", "r²SCAN+U single point, 7 runs (20 atoms): from 15 s (36 k-points, light settings) to 31 s (36 k-points, spin-polarised) on 4 vCPUs (AMD EPYC), summing to 2.8 min.", "r²SCAN+U single point, 9 runs (spin-polarised): from 13 s (20 atoms, 36 k-points, light settings) to 38 s (20 atoms, 150 k-points) on 16 vCPUs (AMD EPYC), summing to 3.7 min.", "r²SCAN+U search for the lowest filling of the orbitals (20 atoms, 12 k-points, spin-polarised, light settings): 37 s on 4 vCPUs (AMD EPYC).", "r²SCAN+U relaxation, 3 runs (20 atoms, spin-polarised): from 12 s (24 k-points, 5 steps) to 44 s (72 k-points, 7 steps) on 16 vCPUs (AMD EPYC), summing to 79 s.", "r²SCAN+U single point with band energies, 2 runs (20 atoms, 150 k-points, spin-polarised): 28 s (bands at 36 k-points) and 63 s (bands at 146 k-points) on 16 vCPUs (AMD EPYC).", "Together these used 2.0 vCPU-hours."]}}